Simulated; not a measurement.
{"title": "Ta dissolved in Ti₂N", "series": ["Guests in Ti₂N, between the sites", "Guests in Ti₂N, on the Ti site", "Ta in conducting nitrides, between the sites", "Ta in conducting nitrides, on a metal's site"], "method": "Plane-wave PAW DFT in our DFT code, in a neutral periodic cell of the ideal crystal, of fixed size, at 0 K, with no zero-point energy or spin–orbit coupling. The learned potential PET-MAD-S 1.6 proposed starting structures, and gives none of the values. r²SCAN relaxed them with quicker settings: a 2×2×2 k-mesh, a smearing of 0.2 eV, coarser grids, larger cores for a host's late metals, and plane waves that fade out around 390 eV. r²SCAN's energies are single points at those structures, on a 6×6×6 mesh (interpolated from a coarser one) with that cutoff at 510 eV and a search for lower electronic and magnetic states, and are extrapolated from a smearing of 0.1 eV to none. PBEsol, RPBE and optB86b-vdW gave single points on the coarse mesh, with spin only where r²SCAN has moments and with those structures stretched to each one's own lattice, and take r²SCAN's correction for the mesh. Tantalum has 13 valence electrons.", "definitions": "A solution energy is that of putting one guest atom in the crystal, and is positive where that costs energy. The guest comes from body-centred cubic Ta. A removed host atom goes to a reservoir at either of two limits. Each is where the host meets that pure element (hexagonal close-packed Ti; N₂ gas) or, if that comes first, where the other element's vacancies cost nothing. Each method has its own limits, which are named as in r²SCAN. These are outer bounds, which ignore antisites, the host's other compounds and any that the guest would form. A relaxation volume is by how much the defect would swell the crystal at a fixed shape (which the bulk modulus also assumes), from the cell's pressure. The strain energy is roughly what that swelling would take off the solution energy, and hasn't been taken off. A route's highest saddle includes the making of any vacancy, and so is its activation energy in equilibrium, along its easiest direction. Routes and sites that aren't listed aren't compared, and may be lower.", "known_errors": "These solution energies haven't been checked against measurements. Interstitials' barriers in compounds haven't been checked against measurements. In compounds, activation energies were on average 51% off the measured ones, and 9 of 10 were too high. That misses our mark for the values. In tests, a final mesh 1.6 times as dense moved 9 solution energies by 0.03 eV on average (0.9% of their size, and 0.06 eV at most). Cells of twice the size moved 15 solution energies by 0.05 eV on average (1.4% of their size, and 0.19 eV at most). VASP in our DFT code's place moved 9 solution energies by 0.01 eV on average (0.3% of their size, and 0.03 eV at most).", "host": {"name": "Ti₂N", "structure": "anti-rutile", "space_group": "P4_2/mnm (136)", "r²SCAN lattice constants, Å": [4.935, 4.935, 3.023], "r²SCAN bulk modulus, GPa": 217, "supercell": "96 sites, at least 11.57 Å from their images", "formation energy, eV per atom": {"r²SCAN": -1.47, "PBEsol": -1.47, "RPBE": -1.18, "optB86b-vdW": -1.45}, "r²SCAN chemical potentials, in eV from the pure elements'": {"Ti-rich": {"Ti": 0.0, "N": -4.4}, "N-rich": {"Ti": -2.2, "N": 0.0}}}, "sites": {"on the Ti site": {"solution energy, eV": {"against pure Ti": {"r²SCAN": 0.7, "PBEsol": 0.66, "RPBE": 0.64, "optB86b-vdW": 0.67}, "Ti-rich": {"r²SCAN": 0.7, "PBEsol": 0.66, "RPBE": 0.64, "optB86b-vdW": 0.67}, "N-rich": {"r²SCAN": -1.5, "PBEsol": -1.55, "RPBE": -1.14, "optB86b-vdW": -1.51}}, "agreement": "r²SCAN, PBEsol, RPBE and optB86b-vdW put its value against pure Ti from 0.64 to 0.70 eV, a spread of 9% of r²SCAN's value.", "in r²SCAN": {"guest's nearest atoms' distances, Å": {"N": [2.1, 2.12, 2.12]}, "guest's moment, μB": 0.0, "relaxation volume, Å³": 1.8, "those distances in the perfect crystal, Å": {"N": [2.07, 2.07, 2.07]}, "guest's distance from the site, Å": 0.02, "largest move of a host atom, Å": 0.05, "strain energy of the fixed cell, eV": 0.0, "atoms around the guest (x y z from it, Å)": "N -1.48 -1.48 0.00; N 1.04 1.04 -1.53; N 1.04 1.04 1.53; Ti 2.04 2.04 0.00; Ti -2.46 -0.45 -1.52; Ti -2.46 -0.45 1.53; Ti -0.45 -2.46 -1.53; Ti -0.45 -2.46 1.53; Ti -0.44 2.49 1.51; Ti -0.44 2.49 -1.51; Ti 2.49 -0.44 -1.51; Ti 2.49 -0.44 1.51; Ti 0.01 0.01 3.02; Ti 0.01 0.01 -3.02"}}, "added, as an interstitial": {"solution energy, eV": {"r²SCAN": 5.68, "PBEsol": 5.36, "RPBE": 5.57, "optB86b-vdW": 5.22}, "agreement": "r²SCAN, PBEsol, RPBE and optB86b-vdW put it from 5.22 to 5.68 eV, a spread of 8% of r²SCAN's value.", "in r²SCAN": {"form": "The guest is on a site of Ti, 0.06 Å from its centre. An atom of Ti (3.0 Å from the guest) lies off the sites, 2.01 Å from an atom of Ti.", "guest's nearest atoms' distances, Å": {"N": [2.08, 2.11, 2.11]}, "guest's moment, μB": 0.0, "relaxation volume, Å³": 13.7, "atoms around the guest (x y z from it, Å)": "N -1.44 1.51 0.00; N 1.14 -1.03 1.45; N 1.14 -1.03 -1.45; Ti -0.48 -2.43 1.52; Ti -0.48 -2.43 -1.52; Ti -2.43 0.47 1.52; Ti -2.43 0.47 -1.52; Ti -0.38 2.47 -1.52; Ti -0.38 2.47 1.52; Ti 2.34 0.77 1.63; Ti 2.34 0.77 -1.63; Ti 2.84 -0.89 0.00; Ti 0.03 -0.01 3.02; Ti 0.03 -0.01 -3.02; Ti 1.74 -2.58 0.00; Ti -2.88 -1.98 0.00", "strain energy of the fixed cell, eV": 0.11}}}, "compared": {"Ti-rich": {"lowest of these sites": {"r²SCAN": "Ti site", "PBEsol": "Ti site", "RPBE": "Ti site", "optB86b-vdW": "Ti site"}, "each route's highest saddle over the guest on its lowest site, eV": {"as an interstitial": {"r²SCAN": 6.62, "PBEsol": 6.32, "RPBE": 6.41, "optB86b-vdW": 6.08}, "by Ti vacancies": {"r²SCAN": 6.85, "PBEsol": 7.0, "RPBE": 6.28, "optB86b-vdW": 6.74}}, "lowest of these routes": {"r²SCAN": "as an interstitial", "PBEsol": "as an interstitial", "RPBE": "by Ti vacancies", "optB86b-vdW": "as an interstitial"}}, "N-rich": {"lowest of these sites": {"r²SCAN": "Ti site", "PBEsol": "Ti site", "RPBE": "Ti site", "optB86b-vdW": "Ti site"}, "each route's highest saddle over the guest on its lowest site, eV": {"as an interstitial": {"r²SCAN": 8.82, "PBEsol": 8.53, "RPBE": 8.19, "optB86b-vdW": 8.26}, "by Ti vacancies": {"r²SCAN": 4.65, "PBEsol": 4.79, "RPBE": 4.5, "optB86b-vdW": 4.57}}, "lowest of these routes": {"r²SCAN": "by Ti vacancies", "PBEsol": "by Ti vacancies", "RPBE": "by Ti vacancies", "optB86b-vdW": "by Ti vacancies"}}}, "run_times": ["r²SCAN relaxation of the perfect supercell, in our DFT code (96 atoms): 59 s on 16 vCPUs (AMD EPYC).", "r²SCAN single points at the full cutoff, on the fine mesh with a search for lower electronic states, and on the coarse mesh, in our DFT code, 6 runs (96 to 97 atoms): 627 to 1,797 s each on 16 vCPUs (AMD EPYC, Intel Xeon).", "single points in PBEsol, RPBE, optB86b-vdW, in our DFT code, 3 runs (96 to 97 atoms): 85 to 1,383 s each on 8 vCPUs (AMD EPYC, Intel Xeon).", "relaxations of a reference crystal or molecule in each functional, in our DFT code, 8 runs (1 to 6 atoms): 5 to 43 s each on 8 vCPUs (AMD EPYC).", "a search for single sites' forms with the learned potential PET-MAD-S 1.6, which only proposes structures (96 atoms): 87 s on 4 vCPUs (AMD EPYC).", "r²SCAN relaxations of one site, in our DFT code (96 atoms): 161 s on 8 vCPUs (Intel Xeon).", "a search for forms and paths with the learned potential PET-MAD-S 1.6, which only proposes structures, 2 runs (97 atoms): 2,003 to 3,553 s each on 8 vCPUs (AMD EPYC).", "a stretch of the search for the lowest path, which is many r²SCAN relaxations and elastic bands, in our DFT code, 6 runs (97 atoms): 2,205 to 3,885 s each on 16 vCPUs (AMD EPYC, Intel Xeon)."]}